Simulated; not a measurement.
{"material": "amorphous SiO₂/largely crystalline HfO₂ with an oxide layer of 75% Ca and 25% Mg", "family": "dipole layers between amorphous silica and largely crystalline hafnia", "design": {"dopant": "Ca", "codopant": "Mg", "share": 25}, "added_cations_1e14_per_cm2": {"Ca": 5.44, "Mg": 1.81}, "method": "Learned potentials made this structure. NEP89 quenched the two films, and PET-MAD relaxed them, and then, with every mass set to 25 u, melted the middle of the stack at 5000 K, held it at 3200 K for 4.5 ps, cooled it to 1400 K in 9 ps and then to 100 K, and relaxed it. r²SCAN at 500 eV (PAW, Γ point, dipole correction) then relaxed it for up to 12 steps, towards 0.12 eV/Å. Atoms tagged 0 stayed where the potentials put them, and those tagged 2 moved as one body. The undoped stacks' and crystalline oxides' values were calculated beforehand in the DFT code, with the same PAW files. A threshold shift is the vacuum step of a blank, which is the same stack with a layer of HfO₂, less this stack's.", "check_against_measurements": "This method missed its check: for six elements, differences between mean shifts were 0.32 V off, where 0.25 was allowed and predicting no change gives 0.44. That supports a large change's direction, and not its size. The other quantities are unchecked. No measured shift was compared for Ca.", "limits": "There is no silicon channel, gate metal or fixed charge, and the layer was put at the interface by hand. The potentials have no explicit long-range electrostatics. PET-MAD's energies favour large dipoles more than r²SCAN's do, so it probably exaggerates differences between layers. The slab's free faces can set its gap. The melt's height is fixed by an assumed volume for each oxide, which the added thickness mostly repeats.", "note": "This is one small glass. Its step scatters from glass to glass by 0.6 to 1.2 V, depending on the layer, so only the mean of many is a prediction. A state's shares are as the DFT code divides it among the atoms, and another division would give other shares.", "zero_of_the_shifts": "The blank only adds HfO₂ to HfO₂, which should shift nothing, yet its vacuum step lies 0.26 ± 0.05 V from that of the stack with no layer, for an unknown cause. So the zero of these shifts is unsure by about that much, and those from the blank were mostly more negative than the measured ones.", "threshold_shift_of_all_cells_V": {"mean": -0.756, "standard_error": 0.079, "cells": 127, "mean_from_the_stack_with_no_layer": -0.495}, "r2SCAN": {"vacuum_step_hafnia_less_silica_eV": -1.712, "slab_gap_eV": 4.233, "highest_filled_state_shares": {"O": 0.95, "Si": 0.02, "Hf": 0.0, "Ca": 0.02, "Mg": 0.01}, "lowest_empty_state_shares": {"O": 0.47, "Si": 0.01, "Hf": 0.38, "Ca": 0.06, "Mg": 0.07}, "threshold_shift_V": 0.828, "largest_force_left_eV_per_angstrom": 0.116, "dopants": {"Ca": {"effective_coordination_number": 5.25, "oxygen_bond_angstrom": 2.346, "share_of_its_oxygens_on_Si": 0.55, "share_of_its_oxygens_on_Hf": 0.55}, "Mg": {"effective_coordination_number": 3.42, "oxygen_bond_angstrom": 2.018, "share_of_its_oxygens_on_Si": 0.57, "share_of_its_oxygens_on_Hf": 0.57}}, "Si_O_Si_bridges": 44, "oxygens_on_one_Si": 9, "O_O_bonds": 0}, "structure_from_the_learned_potentials": {"cell_angstrom": [10.5, 10.5, 28.0], "elements": "O Si O O O O Si O O O Si O O Si O O Si Si Si O O Si O O O Si Si O Si O O O Si O O Si Si O O Si O Si O Si O O O O Si Si O O Si O O Si O O Si O O O O O O O Si O O O Si O O O Hf O O O O O Hf O O Hf O O Hf O O O Hf O O O Hf O O O Hf O Hf O O O O O O O O O O O Hf O O Hf Hf Hf O O Hf O O Hf Hf Hf Hf Hf Hf Hf O O O Hf Hf Hf O O O O O O Hf O O O Ca Ca O Ca Mg Ca O O Ca O O Mg Ca O", "tags": "0100100010110011011101001011001101001001100010000001001000010111011011111122122211121122122121122121112221121222221121222221212221111111211112121111111111111111", "positions_angstrom": [[7.891, 5.193, 6.244], [9.381, 1.681, 10.183], [6.822, 0.282, 7.974], [1.609, 0.13, 7.924], [1.722, 1.43, 10.236], [0.536, 1.276, 5.802], [8.693, 3.921, 6.908], [8.406, 7.182, 7.945], [3.752, 8.959, 11.921], [0.491, 7.145, 7.837], [8.92, 4.812, 10.106], [7.82, 1.777, 9.786], [2.058, 3.404, 5.294], [9.74, 7.282, 8.884], [9.975, 6.07, 9.938], [6.89, 8.552, 9.789], [4.563, 2.6, 8.182], [2.439, 8.129, 11.366], [3.798, 3.977, 10.677], [7.394, 5.705, 10.032], [5.439, 8.671, 7.677], [10.074, 9.313, 11.171], [3.94, 5.146, 5.155], [1.858, 6.798, 5.564], [3.099, 5.142, 9.789], [4.308, 0.776, 5.854], [6.468, 7.039, 10.29], [1.194, 9.221, 11.512], [6.03, 9.64, 8.827], [7.02, 7.79, 5.771], [6.704, 8.155, 14.274], [3.659, 1.016, 11.956], [7.302, 1.797, 8.24], [9.817, 8.683, 9.699], [4.41, 7.724, 5.409], [0.564, 7.515, 6.241], [6.048, 6.832, 13.613], [9.622, 7.086, 5.613], [4.414, 2.258, 5.105], [2.287, 1.817, 11.71], [9.572, 0.414, 11.239], [1.221, 1.483, 8.726], [6.127, 2.892, 8.28], [3.434, 6.524, 5.891], [5.105, 4.255, 11.484], [3.928, 3.719, 7.228], [5.436, 10.142, 5.496], [4.317, 1.161, 7.445], [8.194, 6.815, 6.365], [3.628, 3.622, 5.639], [8.135, 2.38, 6.956], [2.175, 6.85, 12.309], [0.884, 2.815, 6.223], [3.536, 6.479, 7.501], [10.108, 1.296, 8.807], [1.424, 10.497, 6.302], [8.848, 4.271, 8.469], [2.868, 0.084, 5.566], [5.616, 8.594, 6.06], [8.768, 4.836, 11.832], [0.703, 9.109, 5.984], [6.294, 6.985, 11.925], [2.574, 3.451, 11.678], [5.054, 10.31, 9.967], [10.112, 3.799, 6.135], [3.947, 2.7, 9.648], [3.562, 6.531, 9.115], [1.507, 2.741, 7.739], [5.08, 6.755, 9.568], [9.293, 8.567, 12.355], [4.687, 10.302, 11.574], [2.664, 7.715, 9.81], [2.883, 8.616, 18.453], [8.116, 6.305, 17.156], [10.07, 0.655, 21.366], [8.323, 10.038, 21.079], [8.162, 1.006, 17.252], [6.571, 9.716, 22.89], [8.321, 7.315, 20.886], [8.318, 2.065, 20.879], [6.626, 4.932, 17.595], [2.308, 8.247, 14.875], [5.848, 10.317, 12.663], [4.82, 8.569, 22.468], [8.11, 9.002, 17.227], [10.318, 3.288, 18.402], [1.319, 8.571, 22.471], [1.319, 4.792, 21.081], [6.481, 8.694, 19.097], [4.819, 10.04, 21.076], [8.319, 3.316, 22.465], [4.922, 9.079, 17.029], [8.32, 4.79, 21.079], [2.995, 4.459, 15.396], [8.342, 7.521, 18.681], [3.071, 2.024, 22.835], [3.074, 7.275, 22.844], [10.028, 6.219, 19.225], [6.57, 5.904, 21.37], [3.173, 0.879, 19.167], [9.777, 10.224, 17.118], [9.98, 0.872, 19.215], [4.818, 4.791, 21.08], [6.566, 7.276, 22.838], [6.569, 2.024, 22.833], [4.956, 1.106, 17.241], [1.264, 0.585, 17.283], [4.816, 7.316, 20.884], [3.252, 0.608, 15.397], [4.818, 2.065, 20.879], [10.066, 2.023, 22.838], [1.319, 10.04, 21.078], [3.069, 0.655, 21.364], [1.316, 7.318, 20.889], [4.887, 6.248, 17.237], [8.397, 2.426, 18.67], [8.321, 8.568, 22.47], [3.26, 5.002, 17.305], [3.068, 9.717, 22.891], [1.316, 2.068, 20.881], [4.818, 3.316, 22.465], [10.071, 9.715, 22.894], [10.067, 7.273, 22.847], [1.295, 7.282, 18.751], [10.069, 5.906, 21.373], [1.234, 1.985, 18.795], [1.318, 3.318, 22.467], [6.572, 0.653, 21.363], [3.068, 5.906, 21.372], [6.55, 10.168, 17.733], [10.337, 8.569, 18.229], [6.585, 6.182, 19.236], [6.513, 0.965, 19.275], [2.364, 6.403, 14.266], [4.759, 7.601, 18.717], [4.873, 2.39, 18.78], [6.569, 4.464, 22.893], [2.856, 3.287, 18.36], [9.825, 10.149, 15.182], [8.119, 3.702, 17.106], [4.473, 6.771, 13.986], [10.069, 4.463, 22.895], [3.256, 10.352, 17.317], [3.068, 4.464, 22.895], [0.472, 5.592, 14.18], [6.943, 5.518, 13.879], [1.327, 10.299, 14.21], [0.389, 3.926, 12.54], [9.846, 3.188, 10.581], [9.056, 6.548, 13.383], [6.8, 4.828, 12.012], [4.505, 9.069, 14.481], [4.994, 3.674, 17.058], [3.145, 6.136, 19.236], [7.924, 9.872, 13.525], [1.53, 6.09, 17.142], [1.21, 1.69, 12.882], [3.912, 2.554, 15.66], [9.973, 5.014, 16.945], [6.579, 3.497, 19.094]]}, "structure_after_r2SCAN": {"cell_angstrom": [10.5, 10.5, 28.0], "elements": "O Si O O O O Si O O O Si O O Si O O Si Si Si O O Si O O O Si Si O Si O O O Si O O Si Si O O Si O Si O Si O O O O Si Si O O Si O O Si O O Si O O O O O O O Si O O O Si O O O Hf O O O O O Hf O O Hf O O Hf O O O Hf O O O Hf O O O Hf O Hf O O O O O O O O O O O Hf O O Hf Hf Hf O O Hf O O Hf Hf Hf Hf Hf Hf Hf O O O Hf Hf Hf O O O O O O Hf O O O Ca Ca O Ca Mg Ca O O Ca O O Mg Ca O", "tags": "0100100010110011011101001011001101001001100010000001001000010111011011111122122211121122122121122121112221121222221121222221212221111111211112121111111111111111", "positions_angstrom": [[7.891, 5.193, 6.244], [9.352, 1.744, 10.19], [6.822, 0.282, 7.974], [1.609, 0.13, 7.924], [1.714, 1.493, 10.22], [0.536, 1.276, 5.802], [8.693, 3.921, 6.908], [8.406, 7.182, 7.945], [3.654, 9.133, 11.75], [0.491, 7.145, 7.837], [8.839, 4.846, 10.096], [7.795, 1.803, 9.788], [2.058, 3.404, 5.294], [9.74, 7.282, 8.884], [9.933, 6.086, 9.96], [6.852, 8.581, 9.842], [4.563, 2.6, 8.182], [2.344, 8.28, 11.219], [3.796, 4.058, 10.634], [7.338, 5.715, 9.921], [5.439, 8.671, 7.677], [9.992, 9.356, 11.085], [3.94, 5.146, 5.155], [1.858, 6.798, 5.564], [3.092, 5.229, 9.775], [4.308, 0.776, 5.854], [6.45, 7.033, 10.278], [1.116, 9.378, 11.401], [6.03, 9.64, 8.827], [7.02, 7.79, 5.771], [6.644, 8.216, 14.05], [3.608, 1.189, 11.881], [7.302, 1.797, 8.24], [9.791, 8.73, 9.61], [4.41, 7.724, 5.409], [0.564, 7.515, 6.241], [5.871, 6.893, 13.551], [9.622, 7.086, 5.613], [4.414, 2.258, 5.105], [2.232, 2.005, 11.65], [9.49, 0.448, 11.224], [1.221, 1.483, 8.726], [6.127, 2.892, 8.28], [3.434, 6.524, 5.891], [5.071, 4.248, 11.522], [3.928, 3.719, 7.228], [5.436, 10.142, 5.496], [4.317, 1.161, 7.445], [8.194, 6.815, 6.365], [3.628, 3.622, 5.639], [8.135, 2.38, 6.956], [2.01, 7.033, 12.161], [0.884, 2.815, 6.223], [3.536, 6.479, 7.501], [10.104, 1.332, 8.835], [1.424, 10.497, 6.302], [8.848, 4.271, 8.469], [2.868, 0.084, 5.566], [5.616, 8.594, 6.06], [8.646, 4.925, 11.839], [0.703, 9.109, 5.984], [6.334, 6.849, 11.921], [2.542, 3.608, 11.602], [4.992, 10.403, 9.838], [10.112, 3.799, 6.135], [3.945, 2.763, 9.641], [3.527, 6.615, 9.093], [1.507, 2.741, 7.739], [5.011, 6.855, 9.636], [9.191, 8.555, 12.202], [4.598, 10.472, 11.413], [2.598, 7.826, 9.684], [2.94, 8.81, 17.803], [8.255, 6.522, 16.218], [10.11, 0.863, 20.539], [8.362, 10.247, 20.252], [8.147, 1.201, 16.458], [6.61, 9.925, 22.064], [8.361, 7.523, 20.06], [8.357, 2.274, 20.052], [6.71, 5.135, 16.495], [2.298, 8.603, 14.734], [5.792, 10.462, 12.459], [4.859, 8.778, 21.641], [8.142, 9.185, 16.491], [10.357, 3.479, 17.63], [1.358, 8.779, 21.644], [1.358, 5.001, 20.254], [6.529, 8.884, 18.369], [4.859, 10.248, 20.249], [8.358, 3.524, 21.638], [4.943, 9.226, 16.352], [8.36, 4.998, 20.252], [2.81, 4.607, 14.755], [8.371, 7.657, 17.855], [3.11, 2.232, 22.008], [3.114, 7.483, 22.017], [10.086, 6.403, 18.388], [6.609, 6.112, 20.543], [3.169, 1.055, 18.376], [9.787, 10.434, 16.452], [10.005, 1.075, 18.398], [4.857, 5.0, 20.253], [6.606, 7.484, 22.012], [6.608, 2.232, 22.006], [5.007, 1.215, 16.518], [1.274, 0.785, 16.479], [4.855, 7.525, 20.057], [3.305, 0.82, 14.724], [4.857, 2.274, 20.052], [10.105, 2.231, 22.011], [1.358, 10.249, 20.252], [3.108, 0.863, 20.537], [1.356, 7.527, 20.062], [4.907, 6.409, 16.448], [8.407, 2.657, 17.823], [8.36, 8.777, 21.643], [3.344, 5.127, 16.628], [3.108, 9.925, 22.064], [1.355, 2.276, 20.054], [4.858, 3.524, 21.638], [10.111, 9.924, 22.068], [10.106, 7.482, 22.02], [1.358, 7.531, 17.961], [10.108, 6.114, 20.546], [1.272, 2.182, 17.993], [1.357, 3.527, 21.64], [6.611, 0.861, 20.536], [3.108, 6.115, 20.545], [6.574, 10.343, 17.013], [10.386, 8.776, 17.49], [6.684, 6.363, 18.304], [6.586, 1.201, 18.491], [2.179, 6.703, 14.152], [4.832, 7.767, 17.922], [4.943, 2.579, 17.948], [6.608, 4.673, 22.066], [2.924, 3.47, 17.703], [9.781, 10.335, 14.537], [8.23, 3.884, 16.196], [4.285, 6.964, 13.732], [10.108, 4.672, 22.068], [3.246, 10.502, 16.59], [3.107, 4.673, 22.068], [0.273, 5.884, 14.01], [6.608, 5.525, 14.081], [1.322, 10.467, 13.787], [0.382, 4.246, 12.403], [9.764, 3.263, 10.598], [8.779, 6.766, 13.488], [6.737, 4.8, 12.109], [4.484, 9.268, 14.05], [4.968, 3.812, 16.166], [3.181, 6.302, 18.438], [7.885, 10.024, 13.242], [1.691, 6.376, 16.321], [1.128, 1.964, 12.787], [3.807, 2.772, 14.769], [10.117, 5.2, 16.21], [6.616, 3.725, 18.114]]}, "run_times": ["melt and quench of 2 cells with the learned potential PET-MAD, 64 runs (160 atoms): 1,933 to 5,438 s each on 4 vCPUs (AMD EPYC, Intel Xeon).", "r²SCAN relaxation, 127 runs (160 atoms): 93 to 488 s each on 16 vCPUs (AMD EPYC, Intel Xeon).", "HSE06 single point, 4 runs (160 atoms): 426 to 916 s each on 16 vCPUs (AMD EPYC, Intel Xeon)."]}